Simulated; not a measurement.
{"material": "an amorphous solid of 25.0% Na₂O, 75.0% SiO₂ by moles", "nominal_atomic_percent": {"Na": 16.67, "O": 58.33, "Si": 25.0}, "how_its_cells_were_made": "The learned potential PET-MAD-S 1.6 cooled 6 melts of about 96 atoms (starting temperature 3500 to 4200 K) at 77 to 93 K/ps, with its pressure corrected to DFT's, to 45% of their starting temperature, and then to 300 K in a few ps. VASP, in r²SCAN+rVV10 without spin, then relaxed each glass's atoms and volume at 0 K. Springs kept the hot anions from pairing. So fast a quench leaves more disorder than a real glass has, and the composition may really crystallise or unmix.", "cell": "Number 5 of 6. One cell's values scatter about the glass's.", "atoms_in_the_cell": {"Na": 16, "O": 56, "Si": 24}, "structure": {"method": "A learned potential's quench, last relaxed in r²SCAN+rVV10 by our DFT code.", "cubic_cell_side_angstrom": 10.942, "positions_angstrom": {"Na": [[0.29, 2.14, 8.49], [10.18, 8.76, 3.24], [5.71, 9.26, 6.77], [8.39, 1.24, 7.74], [4.43, 6.78, 8.86], [2.58, 3.93, 5.37], [8.12, 5.33, 4.0], [0.5, 5.1, 6.68], [3.7, 7.89, 1.08], [6.97, 1.59, 5.08], [1.42, 5.57, 3.17], [6.04, 3.53, 8.9], [1.13, 7.5, 0.49], [9.5, 4.24, 9.74], [5.51, 5.16, 6.39], [1.04, 0.51, 0.5]], "O": [[7.08, 7.32, 10.78], [5.03, 10.89, 9.52], [1.79, 9.06, 7.69], [0.45, 9.16, 9.93], [7.61, 10.61, 6.32], [6.33, 3.42, 2.06], [6.54, 8.6, 2.09], [10.33, 2.47, 2.8], [4.75, 0.13, 1.23], [6.13, 6.05, 4.41], [1.88, 3.48, 7.47], [9.67, 6.71, 10.86], [1.72, 8.49, 3.96], [10.76, 6.88, 2.32], [0.45, 4.09, 4.64], [3.87, 3.43, 1.04], [10.07, 0.15, 8.57], [5.98, 2.03, 10.77], [1.93, 9.47, 1.44], [0.68, 10.74, 3.4], [1.39, 3.71, 1.63], [4.25, 4.55, 3.38], [2.29, 3.99, 10.01], [3.35, 10.53, 3.42], [9.59, 3.52, 7.56], [4.51, 1.94, 3.2], [8.38, 10.51, 2.43], [7.49, 4.12, 10.63], [8.84, 3.34, 4.93], [9.81, 4.55, 1.39], [7.88, 8.92, 4.34], [8.19, 1.86, 1.13], [6.28, 7.13, 7.35], [3.91, 7.26, 3.53], [8.23, 5.49, 6.29], [2.99, 8.22, 9.9], [1.64, 10.81, 5.79], [2.38, 10.88, 9.49], [5.99, 10.73, 3.55], [8.48, 6.43, 8.64], [8.18, 6.49, 2.07], [4.22, 4.65, 8.22], [10.71, 2.43, 0.03], [3.52, 8.74, 5.75], [8.7, 8.07, 6.6], [3.75, 2.13, 8.78], [7.13, 10.65, 0.12], [10.08, 9.89, 5.34], [9.75, 10.66, 0.26], [2.33, 6.27, 5.4], [10.65, 1.53, 5.21], [3.8, 10.79, 7.28], [7.03, 3.13, 6.82], [2.65, 5.88, 0.99], [8.83, 8.87, 9.53], [5.52, 6.28, 1.77]], "Si": [[2.55, 4.35, 0.63], [3.02, 3.66, 8.55], [1.96, 9.25, 9.31], [8.42, 0.28, 0.95], [10.0, 10.0, 9.68], [2.85, 7.59, 4.75], [10.78, 3.21, 1.4], [1.96, 9.78, 2.97], [10.37, 2.93, 4.38], [6.84, 7.13, 1.43], [8.49, 7.36, 9.94], [7.08, 2.98, 0.65], [9.68, 6.15, 1.47], [0.26, 0.06, 4.97], [8.55, 9.46, 5.77], [4.62, 0.36, 2.83], [2.65, 9.84, 6.59], [8.44, 3.84, 6.52], [5.71, 0.45, 10.89], [7.16, 9.67, 3.12], [3.71, 0.55, 8.76], [4.73, 3.35, 2.38], [5.0, 6.05, 3.35], [7.82, 6.82, 7.18]]}}, "density": {"method": "The volume that VASP's r²SCAN+rVV10 gave after the learned potential's quench.", "known_error": "It was 4% from the measured density (root mean square) in 45 oxide glasses and dense films.", "g_per_cm3": 2.46}, "thermal_conductivity": {"method": "Calculated by the harmonic theory of Allen and Feldman, in r²SCAN+rVV10 without spin, by our plane-wave PAW DFT code. That relaxed the cell's atoms again at its volume, to 0.003 eV/Å, and found its force constants by perturbation theory, at 500 eV and Γ. They were interpolated to 4×4×4 wavevectors, with the long-ranged forces of the Born charges. A mode's diffusivity sums its couplings to the others by the heat flux, and we gave that sum's delta function a Gaussian's standard deviation of 1.3 meV, which is four spacings of the lower half of the modes. The modes have Bose–Einstein statistics, and the structure is frozen at every temperature. Anharmonicity, the long free paths of sound waves, any electrons' heat and a film's interfaces are left out.", "known_error": "It usually reads low, and it failed its check on films. For about 55 bulk oxide glasses at room temperature, it gave a median 0.8 of the measured value, and 0.65 to 1.1 for eight in ten. About a quarter of those were measured as diffusivities, which we multiplied by our own heat capacities. For 19 oxide and nitride films the median was 0.8 too, but that range was 0.5 to 1.6, and it predicted the changes between one laboratory's films no better than assuming none. In–Zn and In–Ga–Zn oxides read 0.45 to 0.75, and no oxide of Hf or Zr could be checked. Other temperatures are nearly unchecked, and the cold values can be much lower still, as Si₃N₄'s was at 100 K.", "at_300_k_w_per_m_k": 0.841, "along_x_y_and_z_at_300_k_w_per_m_k": [0.818, 0.922, 0.783], "by_temperature_w_per_m_k": {"100 K": 0.453, "150 K": 0.608, "200 K": 0.712, "250 K": 0.786, "300 K": 0.841, "400 K": 0.918, "500 K": 0.966, "600 K": 0.998}}, "dielectric_response": {"method": "Perturbation theory in r²SCAN+rVV10 by our DFT code, on a shifted 2×2×2 mesh, with the ions' part from the harmonic modes at Γ. One soft mode can dominate that part in a cell.", "known_error": "These weren't themselves checked against measurements. In 356 oxide cells both constants were a median 2% above those of a method in VASP, whose static constant erred by about 25% against measured oxides. That one was 1.6 to 1.8 times too high for five of nine films with much La or Zr, and only 0.4 to 0.6 of the four highest measured constants, those of Nb₂O₅, SrTa₂O₆, LaLuO₃ and a bismuth borate.", "electronic_dielectric_constant": 2.27, "static_dielectric_constant": 6.16, "mean_born_charges_e": {"Na": 1.06, "O": -1.61, "Si": 3.04}}, "run_times": ["r²SCAN+rVV10 relaxation, perturbation theory with a field and Allen–Feldman sums in our DFT code (96 atoms): 354 s on 16 vCPUs (AMD EPYC)."]}